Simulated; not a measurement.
{"formula": "C4H2Ag2O4", "space_group": "P2_1/c", "property": "Bader charges", "method": {"name": "r²SCAN+rVV10, with Bader's analysis of the density", "program": "our DFT code", "known_error": "In our tests on over 100 crystals, our DFT code's and VASP's mean charges of an element differed by 0.01 e in the median, and by about 0.3 e at most, in perchlorates, where our DFT code's match a calculation with all the electrons."}, "notes": ["Sites are numbered by element in the order of the structure's list, and are given only where an element's atoms differ by 0.05 e or more.", "A Bader charge is not an oxidation state: in a salt it's usually smaller, and in an alloy it also counts how the atoms share the space.", "Our own script averages the atoms' charges, and gives any maximum of the density on a bond between two like atoms of a non-metal or metalloid to those atoms.", "The remaining notes are on the crystal's structure and ground state.", "r²SCAN+rVV10 puts Cu's and Ag's filled d levels too high, so such a compound's gap is typically 0.8 to 1.5 eV too narrow, and can close."], "values": {"mean_charges_e": {"Ag": 0.69, "H": 0.12, "C": 0.82, "O": -1.23}, "charges_of_unlike_sites_e": {"C1": 1.72, "C2": -0.07, "C3": -0.12, "C4": 1.74}, "mean_basin_volumes_Å3": {"Ag": 18.2, "H": 4.9, "C": 6.6, "O": 13.9}}, "structure": {"cell": {"a": 5.207, "b": 9.065, "c": 11.188, "beta": 103.1}, "sites": [["Ag", "4e", 0.015, 0.1718, 0.4932], ["Ag", "4e", 0.426, 0.1316, 0.1096], ["H", "4e", 0.0238, 0.6864, 0.3004], ["H", "4e", 0.3888, 0.1973, 0.3496], ["C", "4e", 0.0121, 0.0455, 0.8561], ["C", "4e", 0.0988, 0.0881, 0.2155], ["C", "4e", 0.326, 0.0924, 0.3047], ["C", "4e", 0.4863, 0.5375, 0.8605], ["O", "4e", 0.1386, 0.6528, 0.6386], ["O", "4e", 0.2518, 0.0379, 0.9129], ["O", "4e", 0.2682, 0.0302, 0.6337], ["O", "4e", 0.3732, 0.6403, 0.904]], "relaxed_in": "r²SCAN+rVV10", "starting_structure": "a measured one from the Crystallography Open Database"}, "ground_state": {"method": "r²SCAN+rVV10", "program": "our DFT code", "energy_above_hull_meV_per_atom": 265, "magnetic_order": "none"}, "run_times": {"this_property": ["Our DFT code, r²SCAN+rVV10 single point with Bader charges (48 atoms, 72 k-points): 30 s on 16 vCPUs (AMD EPYC)."]}}